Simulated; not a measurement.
{"formula": "Mg2Sn3O8", "space_group": "P6_3mc", "property": "elastic stiffness", "method": {"name": "r²SCAN, from the stresses under strains of about 1% with the atoms relaxed, at 0 K", "program": "dft", "known_error": "In our tests of r²SCAN on semiconductors and insulators without moments, the bulk modulus was typically 6% from the measured one (167 crystals), and the shear modulus 4%, mostly too high (57)."}, "notes": ["The constants are the independent ones, in Voigt's notation, with x along a and y in the plane of a and b.", "The first three moduli are a polycrystal's, as Hill's means of Reuss's and Voigt's bounds, and they give the sound speeds and the Debye temperature. The hydrostatic bulk modulus is a single crystal's, in the limit of zero pressure. The minimum conductivity is Cahill's estimate of what vibrations alone would carry in the same solid fully disordered, at high temperature, and isn't the crystal's.", "An elastically stable crystal can still have unstable vibrations.", "The values leave out spin–orbit coupling.", "The remaining notes are on the crystal's structure and ground state.", "The gap in r²SCAN is typically 20 to 30% too narrow, by our tests."], "caution": "The crystal's structure or ground state is in some doubt; see the notes after the results.", "values": {"bulk_modulus_GPa": 132, "shear_modulus_GPa": 62.8, "young_modulus_GPa": 163, "poisson_ratio": 0.29, "elastically_stable": true, "elastic_constants_GPa": {"C11": 298, "C12": 118, "C13": 78.0, "C33": 143, "C44": 44.6}, "density_g_per_cm3": 5.61, "hydrostatic_bulk_modulus_GPa": 121, "bulk_modulus_bounds_GPa": [121, 143], "shear_modulus_bounds_GPa": [58.7, 67.0], "universal_anisotropy_index": 0.88, "bulk_over_shear_modulus": 2.1, "young_moduli_along_x_y_z_GPa": [234, 234, 113], "linear_compressibilities_along_x_y_z_per_TPa": [1.37, 1.37, 5.51], "longitudinal_sound_speed_km_per_s": 6.2, "transverse_sound_speed_km_per_s": 3.35, "mean_sound_speed_km_per_s": 3.73, "debye_temperature_K": 484, "minimum_lattice_thermal_conductivity_W_per_m_K": 1.4}, "structure": {"cell": {"a": 6.245, "c": 9.33}, "sites": [["Mg", "2b", "1/3", "2/3", 0], ["Mg", "2b", "1/3", "2/3", 0.3733], ["Sn", "6c", 0.1644, 0.8356, 0.6597], ["O", "2a", 0, 0, 0.0455], ["O", "2b", "1/3", "2/3", 0.7798], ["O", "6c", 0.1692, 0.8308, 0.2618], ["O", "6c", 0.4817, 0.5183, 0.5326]], "relaxed_in": "r²SCAN", "starting_structure": "a calculated one from the Materials Project"}, "ground_state": {"method": "r²SCAN", "program": "dft", "energy_above_hull_meV_per_atom": 67, "magnetic_order": "none"}, "notes_on_the_results": {"notes": ["The remaining notes are on the crystal's structure and ground state.", "Learned potentials relaxed some other structures of this formula and put them higher, and DFT didn't calculate them, so one may still be lower."]}, "run_times": {"this_property": ["r²SCAN relaxation in a fixed cell for the elastic constants, 3 runs (26 atoms, 100 k-points): from 40 s to 83 s (both of those: 4 steps) on 4 vCPUs, summing to 3.2 min.", "r²SCAN relaxation in a fixed cell for the elastic constants (26 atoms, 100 k-points, 4 steps): 61 s on 16 vCPUs (Intel Xeon).", "r²SCAN relaxation in a fixed cell for the elastic constants (26 atoms, 100 k-points, 4 steps): 4 s on one H100 GPU.", "Together these used 29 vCPU-minutes and 4 s of an H100."]}}